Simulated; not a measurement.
{"formula": "C6H6N2O", "space_group": "P2_1/c", "property": "relaxed structure and formation energy", "method": {"name": "r²SCAN+rVV10", "program": "dft", "known_error": "On molecular and organic crystals with hydrogen in our tests, none with a Hubbard U, it put 14 formation energies 0.1 eV per atom below their measured enthalpies, and made volumes 5% too small, on average. Its competing phases and elements may have used any of our builds. Put on one zero, their energies agreed within 0.13 meV per atom in nine of ten, but about one magnetic run in fifty ended in another state."}, "notes": ["A learned potential took the relaxation's first steps, and DFT finished it. No distortion of lower symmetry was looked for, except any that an order of spins or orbitals brings, so the crystal may be unstable against one.", "The hull is built from a list of measured and predicted phases of these elements, in the same method. Most of those were relaxed by a learned potential and then loosely by DFT, which in a few left the potential's cell as it was.", "The formation energy leaves out zero-point energy, which matters with so much hydrogen, and in our tests those of compounds rich in N–H bonds lay 0.06 to 0.19 eV per atom below their measured enthalpies.", "The cohesive energy is relative to free atoms, and not to free molecules.", "An organic compound can lie far above the hull and still keep, since its bonds change only over high barriers.", "The groups are judged by their atoms' distances, and leave out bonds to metals.", "A label such as C1 counts that element's sites, in the structure's order.", "The formation energy is relative to graphite, H₂ molecules, O₂ molecules and N₂ molecules.", "Our list of phases has no other structure of this formula, so none was compared.", "In a crystal of molecules, the gap in r²SCAN+rVV10 was typically 35 to 45% narrower than by G₀W₀ in our tests."], "values": {"formation_energy_eV_per_atom": -0.187, "energy_above_hull_meV_per_atom": 178, "cohesive_energy_eV_per_atom": 5.03, "band_gap_eV": 3.71, "gap_is_direct": false, "least_direct_gap_eV": 3.82, "density_g_per_cm3": 1.52, "volume_Å3_per_atom": 8.87, "magnetic_order": "none", "covalent_groups_of_non_metals_per_formula_unit": {"C6H6N2O": 1}, "dimensions_of_bonding": 0, "is_polar": false, "nearest_neighbours_Å": {"H–N": 1.02, "C–H": 1.08, "C–O": 1.24, "C–N": 1.34, "C–C": 1.38}, "neighbours": {"C1 and C5": "1 H at 1.08 Å and 2 C at 1.38 to 1.39 Å (C–C–C 118 to 120°)", "C2 and C4": "1 H at 1.08 Å, 1 N at 1.34 Å and 1 C at 1.39 Å (N–C–C 123°)", "C3": "3 C (2 at 1.39 and 1 at 1.49 Å)", "C6": "1 O at 1.24 Å, 1 N at 1.34 Å and 1 C at 1.49 Å", "H1, H2, H3 and H4": "1 C at 1.08 Å", "H5": "1 N at 1.02 Å, facing 1 O at 1.92 Å (N–H···O 174°)", "H6": "1 N at 1.02 Å, facing 1 N at 2.02 Å (N–H···N 169°)", "O": "1 C at 1.24 Å", "N1": "2 C at 1.34 Å (118° apart)", "N2": "2 H at 1.02 Å (119° apart) and 1 C at 1.34 Å"}, "lowest_mixture_of_other_formulas": [{"formula": "NH4CH2O2N", "space_group": "Ibam", "share_of_atoms": 0.367, "formation_energy_eV_per_atom": -0.731, "structure_is_from": "the Materials Project"}, {"formula": "C", "share_of_atoms": 0.367}, {"formula": "NH3", "space_group": "P2_13", "share_of_atoms": 0.267, "formation_energy_eV_per_atom": -0.365, "structure_is_from": "the Materials Project"}], "energy_above_that_mixture_meV_per_atom": 178}, "measured": ["Measured at 90 K: a = 3.856 Å, b = 15.630 Å, c = 9.370 Å and β = 98.19° (Jarzembska et al., Crystal Growth & Design, 2014; COD 4511296). The relaxed volume is 4.7% smaller. In the measured cell, the relaxed fractional coordinates put every atom within 0.06 Å of its measured place.", "Measured: volume 9.62 Å³/atom (150 K, diffraction).", "Measured: volume 10.04 Å³/atom (300 K, diffraction)."], "structure": {"cell": {"a": 3.745, "b": 15.433, "c": 9.282, "beta": 97.02}, "sites": [["C", "4e", 0.0154, 0.008, 0.2802], ["C", "4e", 0.0376, 0.1608, 0.8077], ["C", "4e", 0.1541, 0.6419, 0.827], ["C", "4e", 0.1671, 0.0174, 0.8522], ["C", "4e", 0.1729, 0.5559, 0.8715], ["C", "4e", 0.3331, 0.7082, 0.9285], ["H", "4e", 0.0294, 0.0757, 0.3115], ["H", "4e", 0.0744, 0.2271, 0.8457], ["H", "4e", 0.295, 0.5307, 0.4266], ["H", "4e", 0.3102, 0.5416, 0.9781], ["H", "4e", 0.3906, 0.7061, 0.2637], ["H", "4e", 0.4606, 0.1698, 0.059], ["O", "4e", 0.4064, 0.6899, 0.059], ["N", "4e", 0.1981, 0.1001, 0.8955], ["N", "4e", 0.4086, 0.7149, 0.3728]], "relaxed_in": "r²SCAN+rVV10", "before_relaxation": {"source": "a measured one from the Crystallography Open Database", "space_group": "P2_1/c", "cell": {"a": 3.856, "b": 15.63, "c": 9.37, "beta": 98.19}, "sites": [["C", "4e", 0.018, 0.0063, 0.2807], ["C", "4e", 0.0414, 0.1606, 0.8066], ["C", "4e", 0.1506, 0.6421, 0.8275], ["C", "4e", 0.166, 0.0186, 0.8513], ["C", "4e", 0.174, 0.5571, 0.872], ["C", "4e", 0.3262, 0.7083, 0.9286], ["H", "4e", 0.031, 0.0731, 0.3114], ["H", "4e", 0.082, 0.2259, 0.844], ["H", "4e", 0.293, 0.5288, 0.4254], ["H", "4e", 0.311, 0.5424, 0.9783], ["H", "4e", 0.385, 0.7091, 0.2643], ["H", "4e", 0.47, 0.1724, 0.0605], ["O", "4e", 0.3945, 0.6914, 0.0586], ["N", "4e", 0.2, 0.1003, 0.8946], ["N", "4e", 0.4037, 0.7165, 0.3722]]}}, "notes_on_the_results": {"notes": ["The strongest bonds, judged by their lengths, form separate C₆H₆ON₂ groups, and the shortest contact between those is H–H at 1.92 Å. Between atoms other than H it is O–N at 2.94 Å.", "The relaxed crystal is itself among the listed phases, and the Materials Project or the COD lists a sample in its space group.", "No moments survive from a start with parallel spins.", "The band gap is indirect, from Γ to the zone-boundary point k = (0.5, 0, 0). The least direct gap lies at a point near k = (0.44, 0, −0.15). Here k is in the reciprocal axes of the conventional cell."]}, "run_times": {"relaxation_and_ground_state": ["The learned potential PET-MAD, first guess at the structure, which DFT may not use (60 atoms): 38 s on 4 vCPUs (AMD EPYC).", "r²SCAN+rVV10 single point (60 atoms, 16 k-points, spin-polarised): 28 s on 16 vCPUs (Intel Xeon).", "r²SCAN+rVV10 relaxation, 3 runs (60 atoms): from 5 s (20 k-points, 2 steps) to 22 s (72 k-points, 2 steps) on 16 vCPUs, summing to 46 s.", "r²SCAN+rVV10 single point with band energies, 3 runs (60 atoms, 20 k-points): from 11 s (bands at 67 k-points) to 16 s (bands at 20 k-points) on 16 vCPUs, summing to 41 s.", "Together these used 33 vCPU-minutes."]}}